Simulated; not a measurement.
{"formula": "Zr3NbCo8", "space_group": "R3m", "property": "relaxed structure and formation energy", "method": {"name": "r²SCAN", "program": "dft", "known_error": "On magnetic metals in our tests, it missed measured formation enthalpies by 0.08 eV per atom and volumes by 2% on average. Its competing phases and elements may have used any of our builds. Put on one zero, their energies agreed within 0.13 meV per atom in nine of ten, but about one magnetic run in fifty ended in another state."}, "notes": ["A learned potential took the relaxation's first steps, and DFT finished it. No distortion of lower symmetry was looked for, except any that an order of spins or orbitals brings, so the crystal may be unstable against one.", "The hull is built from a list of measured and predicted phases of these elements, in the same method. Most of those were relaxed by a learned potential and then loosely by DFT, which in a few left the potential's cell as it was.", "In our tests the cohesive energies of 22 transition metals missed by 0.4 eV per atom on average, and a compound carries its elements' errors in proportion.", "The states at the Fermi level are averaged over about 0.1 eV.", "A label such as Zr1 counts that element's sites, in the structure's order.", "The formation energy is relative to ω-Zr (lower in r²SCAN than its usual form), bcc Nb and ferromagnetic fcc Co (lower in r²SCAN than its usual form).", "Our list of phases has no other structure of this formula, so none was compared.", "r²SCAN puts the magnetic metals Cr, Fe and Co too low in energy beside many of their compounds, so one that has been made can seem unstable, most of all where that element is among its competing phases. In our tests, the formation energies of CoSb, Co₂P, Zr₂Co, HfCo₂, FeGe, FeSi and Cr₃Si lay about 0.1 to 0.2 eV per atom above measured ones, but those of Pt's alloys with Cr or Fe (CrPt₃, FePt, FePt₃ and Fe₃Pt) lay about as far below.", "r²SCAN can give a metal moments that are too large, or that the real one lacks, and can choose the wrong order."], "values": {"formation_energy_eV_per_atom": -0.158, "energy_above_hull_meV_per_atom": 58, "cohesive_energy_eV_per_atom": 5.27, "band_gap_eV": 0.0, "states_at_fermi_level_per_eV_per_atom": 0.78, "unenhanced_sommerfeld_coefficient_mJ_per_K2_per_mol_of_atoms": 1.84, "density_g_per_cm3": 8.46, "volume_Å3_per_atom": 13.71, "magnetic_order": "ferromagnetic", "kind_of_order_is_decided_in_this_method": true, "net_moment_μB_per_formula_unit": 9.48, "dimensions_of_bonding": 3, "is_polar": true, "nearest_neighbours_Å": {"Co–Co": 2.43, "Nb–Co": 2.79, "Zr–Co": 2.79}, "neighbours": {"Zr1": "12 Co (3 at 2.79, 3 at 2.85 and 6 at 2.90 Å), 3 Nb at 2.94 Å and 1 Zr at 3.04 Å", "Zr2": "12 Co (6 at 2.85, 3 at 2.87 and 3 at 2.89 Å) and 4 Zr (3 at 3.03 and 1 at 3.04 Å)", "Zr3": "12 Co (6 at 2.82, 3 at 2.88 and 3 at 2.94 Å), 1 Nb at 2.97 Å and 3 Zr at 3.03 Å", "Nb": "12 Co (3 at 2.79, 3 at 2.85 and 6 at 2.90 Å) and 4 Zr (3 at 2.94 and 1 at 2.97 Å)", "Co1": "6 Co (3 at 2.43 and 3 at 2.45 Å), 3 Nb at 2.85 Å and 3 Zr at 2.85 Å [icosahedron]", "Co2": "6 Co at 2.44 Å and 6 Zr (3 at 2.87 and 3 at 2.88 Å) [icosahedron]", "Co3": "6 Co (1 at 2.43 and 5 at 2.44 Å), 4 Zr (1 at 2.79, 2 at 2.82 and 1 at 2.89 Å) and 2 Nb at 2.90 Å [icosahedron]", "Co4": "6 Co (5 at 2.44 and 1 at 2.45 Å), 1 Nb at 2.79 Å and 5 Zr (2 at 2.85, 2 at 2.90 and 1 at 2.94 Å) [icosahedron]"}, "lowest_mixture_of_other_formulas": [{"formula": "Zr6Co23", "space_group": "Fm-3m", "share_of_atoms": 0.569, "formation_energy_eV_per_atom": -0.195, "structure_is_from": "the Materials Project"}, {"formula": "ZrCo", "space_group": "Pm-3m", "share_of_atoms": 0.265, "formation_energy_eV_per_atom": -0.318, "structure_is_from": "the Materials Project"}, {"formula": "NbCo", "space_group": "Pm-3m", "share_of_atoms": 0.167, "formation_energy_eV_per_atom": -0.127, "structure_is_from": "the Materials Project"}], "energy_above_that_mixture_meV_per_atom": 58}, "structure": {"cell": {"a": 4.881, "c": 23.91}, "sites": [["Zr", "3a", 0, 0, 0], ["Zr", "3a", 0, 0, 0.1272], ["Zr", "3a", 0, 0, 0.5068], ["Nb", "3a", 0, 0, 0.6311], ["Co", "3a", 0, 0, 0.3152], ["Co", "3a", 0, 0, 0.8157], ["Co", "9b", 0.1666, 0.8334, 0.8992], ["Co", "9b", 0.1669, 0.8331, 0.3987]], "relaxed_in": "r²SCAN", "before_relaxation": {"source": "a calculated one, made by putting other elements into a structure from the Materials Project or the Crystallography Open Database and relaxing it with the learned potential PET-OMat", "space_group": "R3m", "cell": {"a": 4.847, "c": 23.76}, "sites": [["Zr", "3a", 0, 0, 0], ["Zr", "3a", 0, 0, 0.1264], ["Zr", "3a", 0, 0, 0.5037], ["Nb", "3a", 0, 0, 0.627], ["Co", "3a", 0, 0, 0.3143], ["Co", "3a", 0, 0, 0.8142], ["Co", "9b", 0.1662, 0.8338, 0.8986], ["Co", "9b", 0.1673, 0.8327, 0.3966]]}}, "run_times": {"relaxation_and_ground_state": ["The learned potential PET-OMat, first guess at the structure, which DFT may not use (12 atoms): 8 s on 4 vCPUs (AMD EPYC).", "r²SCAN single point, 3 runs (spin-polarised): from 53 s (12 atoms, 64 k-points) to 5.0 min (24 atoms, 128 k-points, light settings) on 4 vCPUs (Intel Xeon), summing to 7.7 min.", "r²SCAN single point, 6 runs (spin-polarised, light settings): from 80 s (12 atoms, 256 k-points) to 3.0 min (24 atoms, 128 k-points) on 16 vCPUs (AMD EPYC), summing to 13 min.", "r²SCAN single point (12 atoms, 256 k-points, spin-polarised, light settings): 3.2 min on 32 vCPUs (AMD EPYC).", "r²SCAN relaxation (12 atoms, 256 k-points, spin-polarised, 6 steps): 2.4 min on 4 vCPUs (Intel Xeon Platinum 8124M).", "r²SCAN relaxation, 2 runs (spin-polarised, 7 steps): 27 s (12 atoms, 256 k-points) and 34 s (24 atoms, 128 k-points) on 16 vCPUs (AMD EPYC).", "r²SCAN single point, 14 runs: from 13 s (12 atoms, 256 k-points, light settings) to 2.7 min (12 atoms, 784 k-points, spin-polarised) on 4 vCPUs, summing to 17 min.", "r²SCAN single point, 3 runs (spin-polarised): from 22 s to 57 s (both of those: 24 atoms, 128 k-points, light settings) on 16 vCPUs (AMD EPYC), summing to 1.8 min.", "r²SCAN single point, with its SCF unconverged, 6 runs (spin-polarised, light settings): from 5.7 min (24 atoms, 128 k-points) to 12 min (12 atoms, 256 k-points) on 4 vCPUs (Intel Xeon), summing to 51 min.", "r²SCAN relaxation, with its SCF unconverged (24 atoms, 128 k-points, spin-polarised): 23 s on one H100 GPU.", "r²SCAN relaxation (24 atoms, 128 k-points, spin-polarised, 7 steps): 12 min on 16 vCPUs (AMD EPYC).", "r²SCAN single point with band energies (12 atoms, 784 k-points, bands at 154 k-points, spin-polarised): 5 s on one H100 GPU.", "Together these used 14 vCPU-hours and 28 s of an H100."]}}